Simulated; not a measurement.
{"formula": "Sc4NiRh2Ag", "space_group": "R-3m", "property": "relaxed structure and formation energy", "method": {"name": "r²SCAN", "program": "dft", "known_error": "On alloys and other crystals with few anions or none in our tests, it missed measured formation enthalpies by 0.05 eV per atom and volumes by 1.5% on average. Its competing phases and elements may have used any of our builds. Put on one zero, their energies agreed within 0.13 meV per atom in nine of ten, but about one magnetic run in fifty ended in another state."}, "notes": ["A learned potential took the relaxation's first steps, and DFT finished it. No distortion of lower symmetry was looked for, except any that an order of spins or orbitals brings, so the crystal may be unstable against one.", "The hull is built from a list of measured and predicted phases of these elements, in the same method. Most of those were relaxed by a learned potential and then loosely by DFT, which in a few left the potential's cell as it was.", "In our tests the cohesive energies of 22 transition metals missed by 0.4 eV per atom on average, and a compound carries its elements' errors in proportion.", "The states at the Fermi level are averaged over about 0.1 eV.", "A label such as Sc1 counts that element's sites, in the structure's order.", "The formation energy is relative to hcp Sc (ferromagnetic in r²SCAN, unlike the real metal; the moments lower that metal by about 40 meV per Sc atom), ferromagnetic fcc Ni, fcc Rh and fcc Ag.", "Our list of phases has no other structure of this formula, so none was compared."], "structure": {"cell": {"a": 4.589, "c": 22.565}, "sites": [["Sc", "6c", 0, 0, 0.12], ["Sc", "6c", 0, 0, 0.3712], ["Ni", "3a", 0, 0, 0], ["Rh", "6c", 0, 0, 0.2506], ["Ag", "3b", 0, 0, 0.5]], "relaxed_in": "r²SCAN", "before_relaxation": {"source": "a calculated one from the Alexandria database", "space_group": "R-3m", "cell": {"a": 4.634, "c": 22.645}, "sites": [["Sc", "6c", 0, 0, 0.1201], ["Sc", "6c", 0, 0, 0.371], ["Ni", "3a", 0, 0, 0], ["Rh", "6c", 0, 0, 0.2503], ["Ag", "3b", 0, 0, 0.5]]}}, "values": {"formation_energy_eV_per_atom": -0.686, "energy_above_hull_meV_per_atom": 35, "cohesive_energy_eV_per_atom": 5.0, "band_gap_eV": 0.0, "states_at_fermi_level_per_eV_per_atom": 0.58, "unenhanced_sommerfeld_coefficient_mJ_per_K2_per_mol_of_atoms": 1.37, "density_g_per_cm3": 6.69, "volume_Å3_per_atom": 17.15, "magnetic_order": "none", "dimensions_of_bonding": 3, "is_polar": false, "nearest_neighbours_Å": {"Sc–Ni": 2.71, "Sc–Rh": 2.72, "Sc–Ag": 2.85}, "neighbours": {"Sc1": "1 Ni at 2.71 Å, 4 Rh (3 at 2.78 and 1 at 2.95 Å), 3 Ag at 2.85 Å and 6 Sc (3 at 3.23 and 3 at 3.38 Å)", "Sc2": "4 Rh (1 at 2.72 and 3 at 2.84 Å), 3 Ni at 2.78 Å, 1 Ag at 2.91 Å and 6 Sc (3 at 3.15 and 3 at 3.23 Å)", "Ni": "8 Sc (2 at 2.71 and 6 at 2.78 Å) and 6 Rh at 3.24 Å", "Rh": "8 Sc at 2.72 to 2.95 Å, 3 Ni at 3.24 Å and 3 Ag at 3.26 Å", "Ag": "8 Sc (6 at 2.85 and 2 at 2.91 Å) and 6 Rh at 3.26 Å"}, "lowest_mixture_of_other_formulas": [{"formula": "ScRh", "space_group": "Pm-3m", "share_of_atoms": 0.5, "formation_energy_eV_per_atom": -1.075, "structure_is_from": "the Materials Project"}, {"formula": "Sc3Ni2Ag", "space_group": "P4/mmm", "share_of_atoms": 0.375, "formation_energy_eV_per_atom": -0.401, "structure_is_by_analogy": true}, {"formula": "ScAg", "space_group": "Pm-3m", "share_of_atoms": 0.125, "formation_energy_eV_per_atom": -0.266, "structure_is_from": "the Materials Project"}], "energy_above_that_mixture_meV_per_atom": 35}, "notes_on_the_results": {"notes": ["No lower state came from starting with parallel or opposed spins."]}, "run_times": {"relaxation_and_ground_state": ["The learned potential PET-OMat, first guess at the structure, which DFT may not use (8 atoms): 13 s on 4 vCPUs (AMD EPYC).", "r²SCAN single point, 7 runs: from 8 s (8 atoms, 64 k-points, spin-polarised) to 32 s (16 atoms, 128 k-points, spin-polarised, light settings) on 4 vCPUs (AMD EPYC), summing to 1.9 min.", "r²SCAN single point, 2 runs (16 atoms, 128 k-points, spin-polarised, light settings): 16 to 17 s each on 16 vCPUs (AMD EPYC).", "r²SCAN relaxation (8 atoms, 256 k-points, 4 steps): 16 s on 4 vCPUs (AMD EPYC).", "r²SCAN single point with band energies (8 atoms, 392 k-points, bands at 154 k-points): 22 s on 4 vCPUs (AMD EPYC).", "Together these used 20 vCPU-minutes."]}}